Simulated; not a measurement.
{"formula": "RuRh3", "space_group": "Pm-3m", "property": "optical response and colour of a metal", "method": {"name": "r²SCAN", "program": "dft", "known_error": "In our tests on 21 metals, its reflectance near 633 nm missed the measured one by 4 percentage points in the median, but by 19 to 28 in copper, TiN and AuAl₂, and in an earlier test by 38 in VN."}, "notes": ["The spectrum is that of independent particles, without local fields or spin–orbit coupling. The free electrons' damping isn't calculated, but taken as 0.1 eV. The transitions between bands are smeared by 0.1 eV, and their lifetimes, which would smooth peaks and dips, are left out.", "A reflectance is a flat surface's at normal incidence, and the colour is that of its mirror reflection in daylight. They and ε are means over polarisations. The film is free-standing and has that mean ε, and the sunlight is AM1.5G. The sphere is far smaller than the wavelength, and a value for a range is a mean over photon energy.", "The lowest plasmon is taken as the first energy at which ε₁ rises through zero with an ε₂ under 2, or under 5 if that zero is sharp. The strongest peak of energy loss can lie far higher. Over 8 eV ε₁ often grazes zero, so the plasmon can be many eV wide, and another zero could have counted. Its energy hasn't been tested against measurement."], "caution": "The crystal's structure or ground state is in some doubt; see the notes after the results.", "values": {"unscreened_plasma_energy_of_free_electrons_eV": 9.02, "lowest_plasmon_eV": 9.37, "interband_onset_eV": null, "reflectance_percent": {"450 nm": 78, "550 nm": 81, "633 nm": 81, "650 nm": 81}, "permittivity_at_633_nm": {"ε1": -36, "ε2": 38}, "interband_ε2": {"0.5 eV": 183, "0.75 eV": 82, "1 eV": 61, "1.25 eV": 54, "1.5 eV": 55, "2 eV": 36, "3 eV": 17, "5 eV": 3.8}, "plasmonic_quality_−ε1/ε2_at_633_nm": 0.95, "colour_CIELAB": {"L*": 92, "a*": -1, "b*": 2, "C*": 2}, "sunlight_absorbed_by_an_opaque_piece_percent": 17, "daylight_through_a_10_nm_film_percent": 8, "absorption_of_a_small_sphere_in_water_um2_per_um3": {"400 to 700 nm": 5.9, "700 to 1350 nm": 1.5}, "mean_interband_ε2_from_800_to_2500_nm": 75}, "structure": {"cell": {"a": 3.794}, "sites": [["Ru", "1a", 0, 0, 0], ["Rh", "3c", 0, 0.5, 0.5]], "relaxed_in": "r²SCAN", "starting_structure": "a calculated one from the Materials Project"}, "ground_state": {"method": "r²SCAN", "program": "dft", "energy_above_hull_meV_per_atom": 44, "magnetic_order": "none"}, "notes_on_the_results": {"notes": ["With the transitions between bands, the lowest plasmon lies at 9.37 eV, where the mean ε₁ rises through zero and ε₂, with the free electrons' part, is 1.1.", "The mean ε₂ of the transitions between bands is already over 1 at 0.3 eV, the lowest energy that is looked at, so no onset is given. A clear window, in which it stays under 1 just above the plasmon, is looked for only where the plasmon lies under 5 eV.", "Between 0.5 and 5 eV, a small sphere of it in water absorbs with its most prominent peak at 3.24 eV, where its cross-section for each volume is 13 μm² per μm³ and ε is −17 + 18i. By 5 eV that cross-section has risen further, to 62. The sphere's plasmon needs ε₁ near −3.5 and a small ε₂.", "The remaining notes are on the crystal's structure and ground state.", "Another structure of this formula, one built by analogy with a form of RuIr₃, in space group I4/mmm, lies 10 meV per atom below the crystal."]}, "run_times": {"this_property": ["r²SCAN single point with independent-particle optics (4 atoms, 1,024 k-points, 74 bands, k·p interpolation between the k-points): 38 s on 4 vCPUs (AMD EPYC)."]}}